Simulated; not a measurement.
{"formula": "CaCoGeO4", "space_group": "Pnma", "property": "electronic permittivity and Born charges", "method": {"name": "HSE06 perturbation theory, with the ions held, on the structure from r²SCAN+U (U = 2.3 eV on Co), in its magnetic order", "program": "dft", "known_error": "In our tests of HSE06 on 15 magnetic insulators, beside four in which it gave no value or didn't finish, the electronic permittivity was typically 6% from the measured one, and no crystal's mean error was much over 10%, except in two compounds of Eu, whose values were 20 and 51% too high."}, "notes": ["The indices and the reflectance, at normal incidence, hold well below the gap and above the vibrations, and the polarisability is by Clausius and Mossotti's relation. A single permittivity is a mean over directions, and the single index and the reflectance follow from the mean electronic permittivity. The principal indices are listed lowest first, and the birefringence is their spread.", "Tensors have x along a and y in the plane of a and b, and a Born tensor is that of the atom at its site's listed position, with a row for each direction of the field. An element's sites are numbered in the structure's order.", "The structure's stability wasn't tested in HSE06.", "The remaining notes are on the crystal's structure and ground state.", "In our tests on oxides, the gap in r²SCAN with a U missed measured ones by 0.5 eV on average, and was about as often too wide as too narrow.", "r²SCAN+U can choose the wrong magnetic order, or give one to a crystal that really has none."], "caution": "The crystal's structure or ground state is in some doubt; see the notes after the results.", "structure": {"cell": {"a": 11.251, "b": 6.399, "c": 5.019}, "sites": [["Ca", "4c", 0.2267, 0.25, 0.4896], ["Co", "4a", 0, 0, 0], ["Ge", "4c", 0.42, 0.25, 0.9239], ["O", "4c", 0.0578, 0.25, 0.7504], ["O", "4c", 0.4202, 0.25, 0.2721], ["O", "8d", 0.1486, 0.5327, 0.2711]], "relaxed_in": "r²SCAN+U (U = 2.3 eV on Co)", "starting_structure": "a calculated one from the Materials Project"}, "values": {"electronic_permittivity": 3.19, "refractive_index": 1.79, "principal_refractive_indices": [1.729, 1.788, 1.839], "birefringence": 0.109, "reflectance_below_the_gap": 0.08, "electronic_polarisability_Å3_per_formula_unit": 9.1, "electronic_permittivity_tensor": [[2.99, 0, 0], [0, 3.2, 0], [0, 0, 3.38]], "born_charges_e": [{"site": "Ca", "mean": 2.44, "tensor": [[2.87, 0, 0.16], [0, 2.32, 0], [-0.02, 0, 2.11]]}, {"site": "Co", "mean": 2.08, "tensor": [[1.59, -0.37, 0.16], [-0.39, 2.31, -0.18], [-0.01, 0.12, 2.33]]}, {"site": "Ge", "mean": 2.96, "tensor": [[2.42, 0, 0.07], [0, 2.97, 0], [-0.06, 0, 3.5]]}, {"site": "O1", "mean": -1.83, "tensor": [[-1.88, 0, 0.03], [0, -1.79, 0], [0.13, 0, -1.82]]}, {"site": "O2", "mean": -1.89, "tensor": [[-1.41, 0, -0.1], [0, -1.71, 0], [-0.13, 0, -2.56]]}, {"site": "O3", "mean": -1.88, "tensor": [[-1.8, 0.25, -0.01], [0.23, -2.05, -0.05], [-0.08, 0.05, -1.78]]}]}, "ground_state": {"method": "r²SCAN+U", "program": "dft", "energy_above_hull_meV_per_atom": 0, "magnetic_order": "ferromagnetic", "kind_of_order_is_decided_in_this_method": false}, "notes_on_the_results": {"notes": ["The remaining notes are on the crystal's structure and ground state.", "The magnetic order is undecided, since the lowest states are too close to rank with confidence.", "The gap depends on the order: in r²SCAN+U and on the same k-points, another state, with opposed spins and no net moment, has a gap that is 0.11 eV wider."]}, "run_times": {"this_property": ["HSE06 single point (28 atoms, 12 k-points, spin-polarised): 4.7 min on 16 vCPUs (AMD EPYC).", "HSE06 DFPT permittivity and Born charges with their ground state (28 atoms, 12 k-points, further k-points of its own for the field's response, spin-polarised): 8.1 min on 32 vCPUs (Intel Xeon).", "Together these used 5.6 vCPU-hours."]}}